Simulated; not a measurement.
{"formula": "Ni3Zn", "space_group": "Pm-3m", "property": "Bader charges", "method": {"name": "r²SCAN, with Bader's analysis of the density", "program": "our DFT code", "known_error": "In our tests on over 100 crystals, our DFT code's and VASP's mean charges of an element differed by 0.01 e in the median, and by about 0.3 e at most, in perchlorates, where our DFT code's match a calculation with all the electrons."}, "notes": ["A Bader charge is not an oxidation state: in a salt it's usually smaller, and in an alloy it also counts how the atoms share the space.", "Our own script averages the atoms' charges, and gives any maximum of the density on a bond between two like atoms of a non-metal or metalloid to those atoms.", "Electrons between the atoms, as in an electride, count as an atom's unless the density has a maximum there.", "The remaining notes are on the crystal's structure and ground state.", "r²SCAN can give a metal moments that are too large, or that the real one lacks, and can choose the wrong order."], "structure": {"cell": {"a": 3.532}, "sites": [["Ni", "3c", 0, 0.5, 0.5], ["Zn", "1a", 0, 0, 0]], "relaxed_in": "r²SCAN", "starting_structure": "a calculated one from the Open Quantum Materials Database"}, "values": {"mean_charges_e": {"Ni": -0.11, "Zn": 0.32}, "mean_basin_volumes_Å3": {"Ni": 11.2, "Zn": 10.4}}, "ground_state": {"method": "r²SCAN", "program": "our DFT code", "energy_above_hull_meV_per_atom": 22, "magnetic_order": "ferromagnetic"}, "run_times": {"this_property": ["Our DFT code, r²SCAN single point with Bader charges (4 atoms, 4,394 k-points, spin-polarised): 46 s on 4 vCPUs (Intel Xeon)."]}}